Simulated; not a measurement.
{"formula": "Lu(ClO4)3·3H2O", "space_group": "P-1", "property": "band gap", "method": {"name": "HSE06, without phonons or spin–orbit coupling, but for the values that name the coupling", "program": "dft"}, "notes": ["Coordinates of k are in the reciprocal axes of the conventional cell."], "values": {"band_gap_eV": 7.89, "gap_type": "indirect, but nearly direct", "valence_top_at": "zone-boundary point k = (0, 0.5, 0)", "conduction_bottom_at": "Γ", "least_direct_gap_eV": 7.92, "least_direct_gap_at": "Γ", "band_gap_with_spin_orbit_eV": 7.89}, "structure": {"cell": {"a": 7.348, "b": 8.25, "c": 10.312, "alpha": 80.01, "beta": 79.74, "gamma": 64.03}, "sites": [["Lu", "2i", 0.2025, 0.4955, 0.2443], ["H", "2i", 0.0575, 0.7767, 0.0199], ["H", "2i", 0.1319, 0.2401, 0.8935], ["H", "2i", 0.1179, 0.6918, 0.4787], ["H", "2i", 0.2358, 0.768, 0.3624], ["H", "2i", 0.3897, 0.7901, 0.8036], ["H", "2i", 0.4241, 0.7672, 0.6517], ["Cl", "2i", 0.0467, 0.1451, 0.2589], ["Cl", "2i", 0.277, 0.2742, 0.5724], ["Cl", "2i", 0.4947, 0.2779, 0.9461], ["O", "2i", 0.0142, 0.7213, 0.1034], ["O", "2i", 0.0287, 0.9069, 0.8389], ["O", "2i", 0.0933, 0.3, 0.1946], ["O", "2i", 0.1082, 0.7976, 0.6304], ["O", "2i", 0.1482, 0.404, 0.6679], ["O", "2i", 0.1733, 0.3315, 0.4512], ["O", "2i", 0.1828, 0.6761, 0.3882], ["O", "2i", 0.2312, 0.0016, 0.301], ["O", "2i", 0.2952, 0.0973, 0.6236], ["O", "2i", 0.3464, 0.4259, 0.0212], ["O", "2i", 0.3408, 0.8387, 0.9775], ["O", "2i", 0.3973, 0.1791, 0.9093], ["O", "2i", 0.4255, 0.6407, 0.1738], ["O", "2i", 0.4685, 0.2863, 0.5417], ["O", "2i", 0.488, 0.7259, 0.7329]], "relaxed_in": "r²SCAN+rVV10", "starting_structure": "a calculated one from the Materials Project"}, "ground_state": {"method": "r²SCAN+rVV10", "program": "dft", "energy_above_hull_meV_per_atom": 58, "band_gap_eV": 6.51, "magnetic_order": "none"}, "notes_on_the_results": {"notes": ["Spin–orbit coupling doesn't change the gap in r²SCAN on this structure, and so is taken not to change HSE06's."], "on_the_method": {"known_error": "In our tests on 19 crystals other than halides to which it gave over 6 eV, HSE06 missed the measured gap, mostly an edge of absorption, by 0.65 eV on average, and was usually too narrow."}}, "run_times": {"this_property": ["HSE06 single point with band energies (50 atoms, 12 k-points, bands at 6 k-points): 37 s on 16 vCPUs (AMD EPYC).", "r²SCAN single point, 2 runs (50 atoms): 8 s (18 k-points) and 22 s (75 k-points) on 16 vCPUs (AMD EPYC).", "r²SCAN single point with band energies, 2 runs (50 atoms, 18 k-points): 17 s (bands at 29 k-points) and 51 s (bands at 93 k-points) on 16 vCPUs (AMD EPYC).", "r²SCAN+SOC single point with band energies (50 atoms, 18 k-points, with a search for the band edges over many further k-points): 36 s on 16 vCPUs (AMD EPYC).", "Together these used 46 vCPU-minutes.", "Of these, the runs added for a study of the band edges with spin–orbit coupling (methods run: r²SCAN, r²SCAN+SOC) used 36 vCPU-minutes.", "A calculation may also rest on runs that weren't added for it."]}}